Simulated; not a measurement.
{"formula": "NbS3", "space_group": "P-1", "property": "vacancy", "of": {"defect": "Nb vacancy", "site": ["Nb", "2i", 0.2137, 0.0973, 0.3447], "charge": 0}, "method": {"name": "r²SCAN+rVV10 supercell, relaxed in a fixed cell", "program": "dft", "known_error": "In 25 pure metals the vacancy's energy was 0.3 eV from the measured one on average and up to 1.1 eV off, and five vacancies other than O's in compounds with a gap were 0.2 to 1.1 eV too low; no alloy or metallic compound was checked, and of magnetic compounds only two oxides, whose O vacancies were 0.3 and 0.9 eV too high."}, "notes": ["It is in a supercell of 64 atoms that repeats every 11.4 Å.", "In the compound the chemical potential of Nb is at most its element's, and wherever it is lower, the vacancy costs less by as much.", "Only the neutral defect was calculated, though in a crystal with a gap a charged one may cost less.", "An element's sites are numbered in the order in which the structure lists them."], "caution": "The crystal's structure or ground state is in some doubt; see the notes after the results.", "values": {"formation_energy_with_its_atom_put_in_its_element_eV": 4.83, "the_same_with_no_atom_moved_eV": 5.35, "element_as": "bcc Nb (space group Im-3m)", "change_of_net_moment_muB": 1.0}, "structure": {"cell": {"a": 4.995, "b": 6.755, "c": 9.184, "alpha": 90.07, "beta": 97.19, "gamma": 90.02}, "sites": [["Nb", "2i", 0.2137, 0.0973, 0.3447], ["Nb", "2i", 0.2166, 0.6492, 0.3537], ["S", "2i", 0.0244, 0.6229, 0.8127], ["S", "2i", 0.0352, 0.133, 0.837], ["S", "2i", 0.26, 0.3661, 0.544], ["S", "2i", 0.2651, 0.8856, 0.5633], ["S", "2i", 0.3661, 0.8678, 0.1564], ["S", "2i", 0.3779, 0.3764, 0.1857]], "relaxed_in": "r²SCAN+rVV10", "starting_structure": "a calculated one from the Materials Project"}, "ground_state": {"method": "r²SCAN+rVV10", "program": "dft", "energy_above_hull_meV_per_atom": 21, "magnetic_order": "none"}, "notes_on_the_results": {"notes": ["Of the sites that DFT relaxed, the cheapest is Nb1.", "Relaxing moves the nearest atoms: 8 S by between 0.29 Å inwards and 0.21 Å outwards.", "The crystal's gap in r²SCAN+rVV10 is 0.47 eV, and the vacancy leaves 1.0 empty states in it, about 0.3 eV above the valence band. Further empty levels lie down to about 0.1 eV under the conduction band.", "A learned potential (PET-OMat) gave DFT its first guesses. It also pushed the atoms around this vacancy to look for other minima, and the lowest that it reached in that way led DFT to a higher form. 12 further starting structures for DFT had a new bond or two between the vacancy's anions. Those gave no clearly lower form. Also relaxed: Nb1 from a pushed guess, 0.04 eV higher (its largest move is S's 0.35 Å and its highest filled level lies about 0.3 eV above the valence band); Nb2 from its first guess, 0.11 eV higher (its largest move is S's 0.32 Å and its highest filled level lies about 0.2 eV above the valence band); Nb2 from a starting structure with bonded anions, 0.11 eV higher (its largest move is Nb's 0.22 Å).", "The remaining notes are on the crystal's structure and ground state.", "The crystal lies 21 meV per atom above another structure of this formula, one from the Materials Project in space group P2_1/m.", "In r²SCAN+rVV10, a gap as narrow as this crystal's is often half the real one, or less."]}, "run_times": {"this_property": ["The learned potential PET-OMat, relaxations of a supercell with a vacancy (63 atoms, 2 defect positions): 62 s on 16 vCPUs (AMD EPYC).", "r²SCAN+rVV10 relaxation in a fixed cell, 29 runs (8 k-points): from 35 s (64 atoms, 6 steps) to 4.0 min (63 atoms, spin-polarised, 13 steps) on 16 vCPUs (AMD EPYC), summing to 62 min.", "r²SCAN+rVV10 single point, 44 runs: from 10 s (16 atoms, 144 k-points) to 3.2 min (63 atoms, 36 k-points, spin-polarised) on 16 vCPUs (AMD EPYC), summing to 45 min.", "r²SCAN+rVV10 single point (16 atoms, 32 k-points): 10 s on 4 vCPUs (AMD EPYC).", "Together these used 29 vCPU-hours.", "Its runs, timed or not, include those on the perfect crystal, but not any shared ones behind its element's energy."]}}